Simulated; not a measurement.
{"formula": "LaAu2InAl", "space_group": "P4/nmm", "property": "plasma frequency and Fermi velocity", "method": {"name": "r²SCAN", "program": "The DFT code and BoltzTraP2 26.3.1", "known_error": "In our tests on 28 metals, its plasma frequencies missed the measured ones by 13% in the median and were mostly too high, most of all in the magnets Fe and FeSn, at 1.7 and 2.6 times the measured."}, "notes": ["BoltzTraP2 interpolated the bands from 1507 irreducible k-points. The sums over the Fermi surface are at 300 K, without spin–orbit coupling. The plasma frequency is Drude's, unscreened. All electrons are taken to have one mean free path λ, which isn't calculated. Correlations that make electrons heavier are left out."], "values": {"plasma_frequency_eV": 5.05, "rms_fermi_velocity_1e5_m_per_s": 6.27, "resistivity_times_mean_free_path_1e-16_ohm_m2": 13.0, "lowest_plasma_frequency_eV": 4.39, "highest_plasma_frequency_eV": 5.35, "resistivity_times_mean_free_path_along_best_axis_1e-16_ohm_m2": 11.4, "resistivity_times_mean_free_path_along_worst_axis_1e-16_ohm_m2": 18.1}, "structure": {"origin_choice": 2, "cell": {"a": 4.509, "c": 10.985}, "sites": [["La", "2c", 0.25, 0.25, 0.2377], ["Au", "2a", 0.75, 0.25, 0], ["Au", "2c", 0.25, 0.25, 0.6566], ["In", "2b", 0.75, 0.25, 0.5], ["Al", "2c", 0.25, 0.25, 0.883]], "relaxed_in": "r²SCAN", "starting_structure": "a calculated one from the Open Quantum Materials Database"}, "ground_state": {"method": "r²SCAN", "program": "dft", "energy_above_hull_meV_per_atom": 0, "magnetic_order": "none"}, "notes_on_the_results": {"notes": ["The plasma frequency is 5.35 eV in the ab plane and 4.39 along c, with a root mean square of 5.05. On their own k-mesh, these sums have 0.56 states per eV and atom at the Fermi level.", "The resistivity times λ is 11.4 × 10⁻¹⁶ Ω m² in the ab plane and 18.1 along c, with a harmonic mean of 13.0."]}, "run_times": {"this_property": ["r²SCAN single point with band energies (10 atoms, 196 k-points, bands at 42 k-points): 23 s on 4 vCPUs (AMD EPYC).", "r²SCAN single point with band energies, 9 runs (10 atoms, 196 k-points): from 11 s (bands at 105 k-points) to 27 s (bands at 754 k-points) on 16 vCPUs (AMD EPYC), summing to 3.0 min.", "BoltzTraP2, band interpolation and Boltzmann transport, 5 runs (10 atoms, 7 bands): from 5 s (42 irreducible k-points) to 18 s (1,507 irreducible k-points) on 4 vCPUs (AMD EPYC), summing to 47 s.", "Together these used 53 vCPU-minutes."]}}